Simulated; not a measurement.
{"formula": "Rh2O3", "space_group": "Pbcn", "property": "point defect", "of": {"defect": "N on O's site", "site": ["O", "8d", 0.1512, 0.1062, 0.3872]}, "method": {"name": "r²SCAN supercell at one k-point, searched from several starting structures in PBEsol, relaxed in VASP, given its energies by single points in our DFT code, corrected for its size, and set against HSE06's band edges", "program": "VASP 6.6.1 for the supercells' structures, with our DFT code for their energies, our DFT code for the band edges and the permittivity, and pydefect 0.10.1 for the correction", "known_error": "Twenty-four acceptors' levels were 0.26 eV from measured ones on average, and mostly too deep; formation energies were 0.5 eV off for Schottky and Frenkel pairs, nearly all in halides, and a like calculation of neutral oxygen vacancies was 0.8 eV off. All those tests but the oxygen vacancies' had VASP's energies for the supercells, and not our DFT code's. The cells weren't relaxed again in our DFT code, which would usually change the energies only slightly."}, "notes": ["Charges from +1 to −1 were calculated, in a supercell of 80 atoms whose images lie 10.4 Å apart. There, at one mean-value k-point, away from Γ, VASP relaxed nine defect structures with PBEsol, and then, with r²SCAN, the best at each charge that the defect held. A relaxation stops, often at its first step in the second functional, once it is predicted to gain under 4 meV more in the first or 8 meV in the second, and that gain is counted. One that runs out of steps may have up to 50 meV left. The size correction (after Kumagai and Oba) uses a static permittivity of 15.7 to 18.1 by axis. Of two sites it is on the one that is lowest at a charge of −1, by 0.02 eV in PBEsol. Its other charges were started only there, and on another site its levels may differ.", "This method has missed carriers that trap themselves on low-spin Co in its oxides, so it may miss one on Rh here, and a level near a band edge may in truth be deeper.", "N₂ and O₂ are taken as no richer than at 1000 K and 1 bar, and all else is at 0 K.", "Only the nearest neighbours are listed, so longer bonds may be left out. In such a compound of Rh, HSE06's gap may be too wide as well as too narrow, and the levels' depths err with it. The edges' error also passes into the formation energies of charged states, and of those with a shallow or localised carrier.", "The remaining notes are on the crystal's structure and ground state.", "The measured crystal that matches it was made under high pressure, and may be only metastable at normal pressure."], "caution": "Some of these results are doubtful; see the notes after them.", "values": {"host_band_gap_eV": 2.54, "stable_charges": null, "transition_levels": [{"charges": "0/-1", "above_valence_band_eV": null, "below_conduction_band_eV": null}], "formation_energy_with_fermi_level_at_valence_band_top_eV": {"0": null, "-1": 3.16}, "formation_energy_with_fermi_level_in_mid_gap_eV": null, "growth_for_these_energies": {"favours_the_defect": "most", "chemical_potentials_from_elements_at_0_K_eV": {"N": -1.03, "O": -1.49}, "in_equilibrium_with": ["N₂ gas at 1000 K and 1 bar", "elemental Rh"]}, "unpaired_electrons": {"0": 1, "-1": 0}}, "structure": {"cell": {"a": 7.265, "b": 5.183, "c": 5.389}, "sites": [["Rh", "8d", 0.1063, 0.2497, 0.0308], ["O", "4c", 0, 0.5511, 0.25], ["O", "8d", 0.1512, 0.1062, 0.3872]], "relaxed_in": "r²SCAN", "starting_structure": "a measured one from the Crystallography Open Database"}, "ground_state": {"method": "r²SCAN", "program": "our DFT code", "energy_above_hull_meV_per_atom": 0, "magnetic_order": "none"}, "notes_on_the_results": {"notes": ["Aligned by the mean electrostatic potential, HSE06's valence-band top lies 1.01 eV below r²SCAN's, and its conduction-band bottom 0.59 eV above r²SCAN's, whose gap is 0.94 eV with the supercell's settings. Unless it is said below, a deep level stays put while those edges move, so its depth changes by that edge's shift.", "The formation energies and levels are from single points in our DFT code with r²SCAN, at the same k-point, on the structures that VASP relaxed: the perfect cell's and the defect's at charges of +1, 0 and −1, and also as the trapped hole distorts it. The elements' energies are our DFT code's too, as the chemical potentials are. The structures, the spins, the orbitals that decide which states count and the relaxation that follows a capture are VASP's. So are r²SCAN's own gap and band edges above.", "It isn't clear whether one of its orbitals shifts with a band edge from r²SCAN to HSE06, which leaves its donor level unsettled.", "At a charge of −1, it has 4 Rh at 1.97 to 2.01 Å, where O had 4 Rh at 2.03 to 2.09 Å. At a charge of 0, with one unpaired electron and 44% of the atoms' spin on two Rh, it has 4 Rh at 1.95 to 2.04 Å, where O had 4 Rh at 2.03 to 2.09 Å. At a charge of +1, it has 4 Rh at 1.93 to 2.06 Å, where O had 4 Rh at 2.03 to 2.09 Å.", "The following capture's numbers are only for information, and aren't settled, since the energy of one of its two charges isn't. At a charge of 0 the defect can capture an electron from the conduction-band bottom, which frees 1.30 eV. The atoms then move, by 0.9 amu^½ Å in mass-weighted distance, and give 0.14 eV to phonons, so the emission peaks at 1.16 eV. By the forces that set off that motion, the phonons' mean energy is 56 meV. That makes the band 0.21 eV wide at half its height in the cold, and 0.24 eV at 300 K. The classical barrier to capture and the Huang–Rhys factor are too sensitive to the small forces that were left on the initial structure to be given. Any error in HSE06's gap passes into these energies. Stiff modes rule the phonons' mean energy, so a Huang–Rhys factor made from it would be a lower bound. In our tests in GaN, this method's emission peaks were 0.15 to 0.9 eV too low.", "This method gives each carrier all of its band edge's move from r²SCAN to HSE06, or none of it, though a carrier may really take a part. Carriers that several atoms near the defect share are given none, which may leave the calculated state too low at a charge of +1 and 0. So the energy at a charge of +1 or 0 turns on that, and isn't settled. That leaves the list of stable charges and the levels (+1/0) and (0/−1) unsettled.", "The energy at a charge of +1 turns on whether one of its orbitals shifts with a band edge from r²SCAN to HSE06, so neither that nor its levels are settled. Whether a charge more positive than 0 is stable isn't known, since that turns on an energy that this method can't give.", "With two or more holes, this defect may have a lower structure than the search found, since the atoms around it can then bond or move in more ways than were tried. So the values that this is likeliest to change aren't given, and the others are for the structures that were found.", "The remaining notes are on the crystal's structure and ground state.", "In our tests on compounds of Rh, Ir, Pd, Pt or Au with oxygen or a halogen, so narrow a gap in r²SCAN was typically 45 to 65% narrower than HSE06's, which may itself be too wide."]}, "run_times": {"this_property": ["Our DFT code, r²SCAN single point (20 atoms, 54 k-points): 7 s on 4 vCPUs (AMD EPYC).", "Our DFT code, HSE06 single point with band energies (20 atoms, 90 k-points, bands at 4 k-points): 3.0 min on 16 vCPUs (AMD EPYC).", "Our DFT code, r²SCAN single point with band energies (20 atoms, 96 k-points, bands at 4 k-points): 13 s on 4 vCPUs (AMD EPYC).", "Our DFT code, r²SCAN DFPT Γ-point phonons, permittivity and Born charges with their ground state (20 atoms, 120 k-points, further k-points of its own for the field's response): 73 s on 16 vCPUs (AMD EPYC).", "pydefect, finite-size charge corrections, 17 runs: 2 to 3 s each on 4 vCPUs (AMD EPYC), summing to 36 s.", "Our DFT code, r²SCAN single point, 5 runs (80 atoms, 1 k-point): from 28 s (charged cell) to 62 s (spin-polarised) on 4 vCPUs (Intel Xeon), summing to 3.1 min.", "Our DFT code, r²SCAN single point with band energies (20 atoms, 96 k-points, bands at 14 k-points): 24 s on 4 vCPUs (Intel Xeon).", "Its runs, timed or not, include those on the perfect crystal, and any on an element, but not those behind its hull of competing phases."]}}